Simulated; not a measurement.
{"formula": "Ba4ZrTi3O12", "space_group": "R-3m", "property": "orbital make-up of the electronic states", "method": {"name": "r²SCAN, with Löwdin's projections of the states", "program": "our DFT code", "known_error": "In our tests on 61 crystals, our DFT code and VASP agreed within 0.05 eV on a centre and 1 point on a share nine times in ten, but another choice of orbitals often changes a share by 10 to 60% of itself, and typically moves a centre by 0.1 eV, or by 0.3 for an early metal's d and 0.7 for a metal's p."}, "notes": ["Our DFT code projects the states on free atoms' orbitals, made orthogonal by Löwdin's method, and our own script averages over energy, so counts and shares are approximate.", "A shell's centre is the mean energy of the middle 80% of its filled states, over all its element's atoms, and its marks are the means around their 10% and 90% points. Its count includes its share of the bonds, so a formally empty shell has one too.", "What a shell has below the lowest energy that is counted, as in the 2s bands of N, O and F, is left out, so its count can be short.", "Energies are from the valence-band top, and states are counted down to −12 eV, or −17 for Ba 5p. A shell may have gaps between its marks, so its centre is a mean and needn't be a level. Weight in a distant band can pull a mark far out, and the centre too.", "The shares of the highest filled and the lowest empty state are means over any states that are degenerate with them. Those within 0.3 eV can differ, since a flatter band nearby can outweigh that state.", "The rest of the states lies in shells that aren't named, such as most elements' outer s, or in no orbital, as between the atoms. Most metals' empty p shells aren't projected on, so their neighbours' counts and shares take in part of that weight.", "The empty d shell of Ba is projected on for the shares, and not for the counts.", "The d shell of Ba is wide enough to take in part of the neighbours' states, so its weight in the filled states can be too high.", "These states are calculated without spin–orbit coupling, which would split Ba 5p.", "The remaining notes are on the crystal's structure and ground state.", "The gap in r²SCAN is typically 20 to 30% too narrow, by our tests."], "structure": {"cell": {"a": 5.836, "c": 28.728}, "sites": [["Ba", "6c", 0, 0, 0.1321], ["Ba", "6c", 0, 0, 0.28], ["Zr", "3a", 0, 0, 0], ["Ti", "3b", 0, 0, 0.5], ["Ti", "6c", 0, 0, 0.4076], ["O", "18h", 0.1496, 0.8504, 0.4568], ["O", "18h", 0.1633, 0.8367, 0.6249]], "relaxed_in": "r²SCAN", "starting_structure": "a calculated one from the Open Quantum Materials Database"}, "values": {"filled_shells": {"Ba 5p": {"electrons_per_atom": 5.9, "centre_eV": -10.76, "lower_mark_eV": -11.0, "upper_mark_eV": -9.9}, "Zr 4d": {"electrons_per_atom": 1.8, "centre_eV": -3.48, "lower_mark_eV": -4.5, "upper_mark_eV": -2.0}, "Ti 3d": {"electrons_per_atom": 2.0, "centre_eV": -3.05, "lower_mark_eV": -4.0, "upper_mark_eV": -2.0}, "O 2p": {"electrons_per_atom": 5.1, "centre_eV": -2.11, "lower_mark_eV": -3.8, "upper_mark_eV": -0.5}}, "shares_within_0.3_eV_of_the_valence_band_top_percent": {"O 2p": 95, "Ba 5d": 2, "the rest": 2}, "shares_within_0.3_eV_of_the_conduction_band_bottom_percent": {"Ti 3d": 66, "Zr 4d": 13, "O 2p": 13, "Ba 5d": 6, "the rest": 2}, "shares_of_the_highest_filled_state_percent": {"O 2p": 99, "the rest": 1}, "shares_of_the_lowest_empty_state_percent": {"Ti 3d": 65, "Zr 4d": 14, "O 2p": 11, "Ba 5d": 7, "the rest": 3}}, "ground_state": {"method": "r²SCAN", "program": "our DFT code", "energy_above_hull_meV_per_atom": 25, "magnetic_order": "none"}, "notes_on_the_results": {"notes": ["The highest energy at which Ba 5p holds most of the states is −10.50 eV, and the next band begins 6.15 eV above that."]}, "run_times": {"this_property": ["Our DFT code, r²SCAN single point with density of states, 2 runs (20 atoms, 5×5×5 k-mesh, 11×11×11 k-mesh for the density of states): 25 to 29 s each on 16 vCPUs (AMD EPYC).", "Of these, the runs added for the analysis of the shells (methods run: r²SCAN) used 7.7 vCPU-minutes.", "Of these, the runs added for the analysis of the band edges (methods run: r²SCAN) used 6.7 vCPU-minutes.", "A calculation may also rest on runs that weren't added for it."]}}